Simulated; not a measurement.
{"reaction": "[Bi(H₂O)₈]³⁺ + C₆H₅O₇³⁻ ⇌ [Bi(C₆H₅O₇)(H₂O)₄] + 4 H₂O", "what": "Binding of C₆H₅O₇³⁻, to give Bi(III) with 1 × citrate, at a net charge of 0", "ligand": {"name": "citrate", "as_a_neutral_molecule": "C₆H₈O₇", "SMILES_without_its_movable_protons,_and_with_its_donors_numbered": "[O-:1]C(CC([O-:4])=[O:5])(CC([O-:6])=[O:7])C([O-:2])=[O:3]"}, "about": "An equilibrium in water at 25 °C and infinite dilution, of the sort that decides what wet etches, cleans and polishes dissolve and keep in solution. A complex here has one central atom, and is given in its lowest form found, with whatever number of bound waters that has. Ions and ligands are crossed to fill series, so many of these species would really precipitate, polymerise or react further, or form too slowly to be seen, and none of that is considered.", "series": ["Binding of C₆H₅O₇³⁻, to give M(III) with 1 × citrate, at a net charge of 0", "Binding of L, with a charge of −3, to give Bi(III) with 1 × L, at a net charge of 0", "Binding of C₆H₅O₇³⁻, to give Bi(III) with n × citrate, at a net charge of +3 − 3n"], "method": {"solvent": "There are two models of the water, both inside a continuum. The fuller one gives each solute 12 explicit outer waters, beyond any that are bound to its centre. The other has no outer waters. The continuum has no hydrogen bonds, and hydrates small or highly charged ions too weakly, so without outer waters a reaction that neutralises charge is often too favourable by many powers of ten.", "structures": "The learned potential OrbMol-v2, with a cheap continuum and corrections from DFT, searched the number of bound waters, the donors, the protons' places, the shape and the conformation. The lowest forms were then relaxed in B3LYP-D4 by PySCF, in C-PCM water with SMD's radii, with def2-SVP on H to F, def2-TZVP on heavier atoms (less the main groups' f functions), and diffuse functions on N, chalcogens and halogens. They were ranked by their free energy in ωB97M-V, the main method, less 8 kJ/mol for each bound water, which is our estimate of its gain from outer waters. The lowest was given outer waters, as were any close second and any likely form with one or two more bound waters, which may last only among outer ones. The lowest of those was then taken, by that method and the potential's vibrations, or by DFT's own where those were in doubt. It's used in every method. The model with no outer waters uses the form from which that cluster was begun, which needn't be its own lowest. Except under its clusters, a species is described below as it is with no outer waters.", "outer_waters": "The learned potential searched about 250 arrangements of the outer waters on that form, and B3LYP-D4 relaxed the whole of the likeliest cluster in which the solute keeps its protons and ligands. Its vibrations are from one-sided differences of DFT's forces, less the potential's estimate of their anharmonic error. A solute X has the chemical potential of X(H₂O)₁₂, less that of (H₂O)₁₂ at a twelfth of the liquid's concentration. One minimum so stands for the liquid's many arrangements. Bound waters may come off as it relaxes, which leaves more than 12 outer ones, and those further ones are subtracted at water's own chemical potential. The solute's conformation isn't searched again among the waters, so it may keep an inner hydrogen bond that they would really open. A free ligand, or an ion with only water's ligands, usually has the mean of two or three independent searches. Any CCSD(T) value with outer waters is ωB97M-V's, plus what CCSD(T) changes in the reaction without them, in which each proton is for this counted as H₃O⁺ less H₂O. There is none if a species has another form among the waters.", "free_energies": "All methods share the terms for nuclear motion: a rigid rotor with B3LYP-D4's unscaled harmonic vibrations, from differences of its forces, with Grimme's free-rotor entropy for modes under about 100 cm⁻¹. Small imaginary wavenumbers, which waters' nearly free turns often give, count as real. The terms include the spin's multiplicity and the symmetry number, which for a complex and its clusters is that of its donors on the nearest ideal polyhedron, halved if it's chiral and its ligand isn't. A linear complex has the whole molecule's, if that is larger. Other forms, conformers and orbital degeneracy aren't counted. Solutes are at 1 mol/L, and water is the pure liquid.", "energies": "Final energies are single points by PySCF, in the def2-TZVPD basis with density fitting, in SMD's continuum of water at 25 °C, with SMD18's radii for Br and I and at least 2 Å for each metal. Elements past Kr have def2's scalar-relativistic core potentials, and there is no other relativity, no spin–orbit coupling and no counterpoise correction. The second continuum is C-PCM, with 1.2 times the van der Waals radii (1.32 Å for H, and at least 2.4 Å for metals) and no surface tensions. The values in a vacuum are on the same structures. There most ions with two or more negative charges don't bind their last electrons, which only the basis holds in.", "water": "With outer waters, a water molecule's chemical potential is the step from (H₂O)₁₂ to (H₂O)₁₃, by the means of about 16 searches of each. Without them, it's that of one molecule in the continuum, at 55.34 mol/L.", "properties": "Charges, spins and Wiberg's bond orders are of ωB97M-V's orbitals in SMD, in intrinsic atomic orbitals that are built on the free atoms' Hartree–Fock orbitals. The frontier levels are that calculation's too, where the lowest empty one is often a diffuse state, and the dipole is about the centre of mass.", "tests": "Of 464 species that were searched again with twice the starts, 13 came out over 14 kJ/mol lower with outer waters, which is 2.5 powers of ten in a constant, and 13 as much higher. The largest fall was 25 kJ/mol. Of 925 searches of outer waters on ions that had several, 1 ended over 25 kJ/mol above their middle one, or the lower of two. Such a stray is left out, but wouldn't be noticed in a complex with a ligand, which nearly always has only one. In 189 reactions with no outer waters, ωB97M-V/def2-QZVPPD was 2.9 kJ/mol from the main method on average (4.2% of their free energies' mean size). In 189 reactions with no outer waters, ωB97M-V by Psi4 was 0.9 kJ/mol from the main method on average (1.3% of their free energies' mean size).", "runs": "The runs below include those on rival forms, whose warnings needn't apply to the forms that are used."}, "results": [{"model": "with 12 outer waters", "equation": "[Bi(H₂O)₈]³⁺ + C₆H₅O₇³⁻ ⇌ [Bi(C₆H₅O₇)(H₂O)₄] + 4 H₂O", "known_error": "Against 553 binding constants that were measured, or follow from measured constants, ωB97M-V's values with 12 outer waters were 2.5 powers of ten off on average (50% of their mean size), with a mean error of +1.8. The other methods' average misses were: PBE0-D3(BJ) 3.3, r²SCAN-D4 2.9, CCSD(T) 2.5 (on 131). Between like-charged cases that differ only in the ion or the ligand, the 2741 changes were off by 67% of their measured mean size, and 92% of the 1754 of a power of ten or more had the right sign. Within one oxidation state, the 2708 changes were off by 67% of their measured mean size, and 92% of the 1736 of a power of ten or more had the right sign. The check of ωB97M-V, whose marks were 2 powers of ten, 50% and 85%, was missed. For the 80 with a ligand that we class, like this one, as binding by three or more donors, the mean error was +6.2, with a standard deviation of 4.0. For the 7 with this case's charges, the mean error was +5.8, with a standard deviation of 2.9. For the 3 with this ion, the mean error was +3.4. For the 14 with this ligand, the mean error was +4.2, with a standard deviation of 1.5.", "scatter": "Independent searches of one solute's outer waters scatter by about 6 kJ/mol, which here is a standard deviation of about 1.4 in the value.", "log₁₀ K of binding": {"ωB97M-V": 17.3, "PBE0-D3(BJ)": 20.6, "r²SCAN-D4": 19.0}, "agreement": "The 3 methods agree in sign, and span 3.3, or 19% of ωB97M-V's value. They share the structures and the model of the water, whose errors aren't in that spread."}, {"model": "with no outer waters", "equation": "[Bi(H₂O)₈]³⁺ + C₆H₅O₇³⁻ ⇌ [Bi(C₆H₅O₇)(H₂O)₄] + 4 H₂O", "known_error": "Against 553 binding constants that were measured, or follow from measured constants, ωB97M-V's values with no outer waters were 9.3 powers of ten off on average (185% of their mean size), with a mean error of +9.3. The other methods' average misses were: PBE0-D3(BJ) 10.0, r²SCAN-D4 10.1, LC-ωPBE-D3(BJ) 10.4, CCSD(T) 9.1 (on 188). Between like-charged cases that differ only in the ion or the ligand, the 2741 changes were off by 121% of their measured mean size, and 93% of the 1754 of a power of ten or more had the right sign. Within one oxidation state, the 2708 changes were off by 120% of their measured mean size, and 93% of the 1736 of a power of ten or more had the right sign. The check of ωB97M-V, whose marks were 2 powers of ten, 50% and 85%, was missed. For the 80 with a ligand that we class, like this one, as binding by three or more donors, the mean error was +16.8, with a standard deviation of 9.9. For the 7 with this case's charges, the mean error was +27.5, with a standard deviation of 6.1. For the 3 with this ion, the mean error was +9.9. For the 14 with this ligand, the mean error was +14.1, with a standard deviation of 5.5.", "log₁₀ K of binding": {"ωB97M-V": 32.4, "PBE0-D3(BJ)": 33.2, "r²SCAN-D4": 31.9, "LC-ωPBE-D3(BJ)": 34.5}, "agreement": "The 4 methods agree in sign, and span 2.6, or 8% of ωB97M-V's value. They share the structures and the model of the water, whose errors aren't in that spread.", "in_another_continuum": {"ωB97M-V in C-PCM": 50.7}}], "free_energy's_parts_kJ_per_mol": {"ωB97M-V energy in a vacuum": -3207.6, "ωB97M-V SMD solvation": 3087.2, "B3LYP-D4 nuclear motion, with spin and symmetry": -64.4, "total with no outer waters": -184.8, "ωB97M-V change to the model with outer waters": 86.0, "total with 12 outer waters": -98.8}, "species": [{"species": "[Bi(H₂O)₈]³⁺", "spin": "singlet", "coordination_number": 8, "shape": "square antiprismatic", "bonds_to_the_centre": [{"donor": "H₂O", "B3LYP-D4_lengths_Å": [2.504, 2.509, 2.511, 2.514, 2.514, 2.516, 2.525, 2.53], "ωB97M-V_bond_orders": [0.24, 0.24, 0.23, 0.23, 0.23, 0.23, 0.23, 0.23]}], "ωB97M-V_charges_e": {"Bi": 1.86, "H₂O, on average": 0.14}, "most_positive_proton": {"on": "O", "ωB97M-V_charge_e": 0.435, "B3LYP-D4_bond_length_Å": 0.972}, "ωB97M-V_levels_eV": {"highest filled": -11.112, "lowest empty": 0.342}, "ωB97M-V_dipole_D": 4.78, "ωB97M-V_SMD_solvation_energy_kJ_per_mol": -1848.2, "B3LYP-D4_zero_point_energy_kJ_per_mol": 506.8, "B3LYP-D4_symmetric_stretch_of_the_bonds_to_the_centre_cm⁻¹": 307, "symmetry_number": 8, "searched": {"relaxations by the learned potential": 264, "constitutions ranked by DFT": 14, "forms that DFT began to relax": 6}, "other_forms": [{"form": "[Bi(H₂O)₉]³⁺", "spin": "singlet", "shape": "tricapped trigonal prismatic", "donors": {"H₂O": 9}, "free_energy_above_it_with_no_outer_waters_kJ_per_mol": {"ωB97M-V": 1.1, "PBE0-D3(BJ)": 6.5, "r²SCAN-D4": 0.2, "LC-ωPBE-D3(BJ)": 7.2}}, {"form": "[Bi(H₂O)₇]³⁺", "spin": "singlet", "shape": "capped trigonal prismatic", "donors": {"H₂O": 7}, "free_energy_above_it_with_no_outer_waters_kJ_per_mol": {"ωB97M-V": 16.7, "PBE0-D3(BJ)": 12.4, "r²SCAN-D4": 18.5, "LC-ωPBE-D3(BJ)": 12.3}}], "forms_compared_with_outer_waters": {"about": "Each is from its own search, and as DFT left it. Their free energies are by ωB97M-V and the learned potential's vibrations, and are unsure by about 10 kJ/mol. ", "forms": [{"form": "[Bi(H₂O)₈]³⁺", "spin": "singlet", "shape": "square antiprismatic", "donors": {"H₂O": 8}, "free_energy_kJ_per_mol": 0}, {"form": "[Bi(H₂O)₈]³⁺", "spin": "singlet", "shape": "dodecahedral", "donors": {"H₂O": 8}, "free_energy_kJ_per_mol": 7}]}, "its_clusters_with_outer_waters": [{"hydrogen_bonds_given_to_the_outer_waters": 15, "hydrogen_bonds_taken_from_them": 6, "ωB97M-V_charge_on_them_e": 0.73, "B3LYP-D4_bonds_to_the_centre_Å": {"H₂O": [2.469, 2.471, 2.498, 2.564, 2.564, 2.583, 2.588, 2.599]}, "ωB97M-V_chemical_potential_less_that_with_no_outer_waters_kJ_per_mol": -25.7}, {"hydrogen_bonds_given_to_the_outer_waters": 16, "hydrogen_bonds_taken_from_them": 6, "ωB97M-V_charge_on_them_e": 0.73, "B3LYP-D4_bonds_to_the_centre_Å": {"H₂O": [2.464, 2.497, 2.508, 2.54, 2.566, 2.571, 2.582, 2.61]}, "ωB97M-V_chemical_potential_less_that_with_no_outer_waters_kJ_per_mol": -30.3}]}, {"species": "C₆H₅O₇³⁻", "spin": "singlet", "the_ligands'_movable_protons_are_on": {"alcohol O": 1}, "most_positive_proton": {"on": "O", "ωB97M-V_charge_e": 0.385, "B3LYP-D4_bond_length_Å": 0.98}, "ωB97M-V_most_negative_donor's_charge_e": -0.79, "ωB97M-V_levels_eV": {"highest filled": -9.117, "lowest empty": 1.081}, "ωB97M-V_dipole_D": 4.81, "ωB97M-V_SMD_solvation_energy_kJ_per_mol": -1658.4, "B3LYP-D4_zero_point_energy_kJ_per_mol": 300.8, "symmetry_number": 1, "searched": {"relaxations by the learned potential": 264, "constitutions ranked by DFT": 3, "forms that DFT began to relax": 4}, "its_clusters_with_outer_waters": [{"hydrogen_bonds_given_to_the_outer_waters": 0, "hydrogen_bonds_taken_from_them": 10, "ωB97M-V_charge_on_them_e": -0.82, "ωB97M-V_chemical_potential_less_that_with_no_outer_waters_kJ_per_mol": -39.9}, {"hydrogen_bonds_given_to_the_outer_waters": 0, "hydrogen_bonds_taken_from_them": 12, "ωB97M-V_charge_on_them_e": -0.9, "ωB97M-V_chemical_potential_less_that_with_no_outer_waters_kJ_per_mol": -43.4}, {"hydrogen_bonds_given_to_the_outer_waters": 0, "hydrogen_bonds_taken_from_them": 12, "ωB97M-V_charge_on_them_e": -0.86, "ωB97M-V_chemical_potential_less_that_with_no_outer_waters_kJ_per_mol": -43.7}]}, {"species": "[Bi(C₆H₅O₇)(H₂O)₄]", "spin": "singlet", "coordination_number": 7, "shape": "distorted capped trigonal prismatic", "bonds_to_the_centre": [{"donor": "alcohol O of C₆H₅O₇", "B3LYP-D4_lengths_Å": [2.181], "ωB97M-V_bond_orders": [0.53]}, {"donor": "carboxyl O (like atom 2) of C₆H₅O₇", "B3LYP-D4_lengths_Å": [2.321], "ωB97M-V_bond_orders": [0.37]}, {"donor": "carboxyl O (like atom 4) of C₆H₅O₇", "B3LYP-D4_lengths_Å": [2.321], "ωB97M-V_bond_orders": [0.37]}, {"donor": "H₂O", "B3LYP-D4_lengths_Å": [2.614, 2.634, 2.658, 2.695], "ωB97M-V_bond_orders": [0.18, 0.17, 0.16, 0.15]}], "ωB97M-V_charges_e": {"Bi": 1.76, "C₆H₅O₇": -2.15, "H₂O, on average": 0.1}, "the_ligands'_movable_protons_are_on": {"carboxyl O (like atom 4)": 1}, "most_positive_proton": {"on": "O", "ωB97M-V_charge_e": 0.427, "B3LYP-D4_bond_length_Å": 0.971}, "ωB97M-V_levels_eV": {"highest filled": -9.777, "lowest empty": 0.641}, "ωB97M-V_dipole_D": 23.73, "ωB97M-V_SMD_solvation_energy_kJ_per_mol": -296.2, "B3LYP-D4_zero_point_energy_kJ_per_mol": 555.9, "symmetry_number": 0.5, "searched": {"relaxations by the learned potential": 308, "constitutions ranked by DFT": 32, "forms that DFT began to relax": 9}, "other_forms": [{"form": "[Bi(C₆H₅O₇)(H₂O)₃]", "spin": "singlet", "shape": "octahedral", "donors": {"alcohol O of C₆H₅O₇": 1, "carboxyl O (like atom 4) of C₆H₅O₇": 1, "carboxyl O (like atom 2) of C₆H₅O₇": 1, "H₂O": 3}, "the_ligands'_movable_protons_are_on": {"carboxyl O (like atom 4)": 1}, "free_energy_above_it_with_no_outer_waters_kJ_per_mol": {"ωB97M-V": -5.1, "PBE0-D3(BJ)": -8.4, "r²SCAN-D4": -3.2, "LC-ωPBE-D3(BJ)": -9.6}}, {"form": "[Bi(C₆H₅O₇)(H₂O)₂]", "spin": "singlet", "shape": "square pyramidal", "donors": {"alcohol O of C₆H₅O₇": 1, "carboxyl O (like atom 4) of C₆H₅O₇": 1, "carboxyl O (like atom 2) of C₆H₅O₇": 1, "H₂O": 2}, "the_ligands'_movable_protons_are_on": {"carboxyl O (like atom 4)": 1}, "free_energy_above_it_with_no_outer_waters_kJ_per_mol": {"ωB97M-V": -10.3, "PBE0-D3(BJ)": -7.3, "r²SCAN-D4": -2.7, "LC-ωPBE-D3(BJ)": -12.7}}], "B3LYP-D4_harmonic_wavenumbers_cm⁻¹": "29 34 43 47 51 56 65 68 76 84 84 96 109 112 124 125 149 162 174 178 181 188 203 224 230 251 284 321 323 326 371 378 387 388 407 424 432 449 462 503 539 561 572 618 678 714 739 826 847 898 908 940 950 969 1070 1094 1160 1202 1270 1295 1323 1338 1367 1383 1395 1402 1487 1559 1564 1566 1574 1608 1652 1741 2826 3056 3060 3121 3162 3747 3748 3750 3752 3826 3828 3829 3832", "B3LYP-D4_atoms_Å": "Bi 0.000 0.000 0.000; O -0.815 0.785 -1.864; C -2.200 0.526 -2.025; C -2.423 -0.901 -2.562; C -1.938 -2.080 -1.720; O -1.127 -1.893 -0.732; O -2.331 -3.215 -2.035; C -2.757 1.542 -3.043; C -2.470 2.995 -2.711; O -3.235 3.906 -2.993; O -1.307 3.243 -2.126; C -2.944 0.675 -0.660; O -2.211 0.584 0.393; O -4.169 0.841 -0.637; H -1.899 -0.976 -3.529; H -3.491 -1.060 -2.770; H -2.272 1.344 -4.014; H -3.837 1.416 -3.178; O -0.080 2.376 1.088; O -0.734 -1.073 2.360; O 1.685 -1.351 -1.508; O 1.873 1.580 -1.030; H -0.971 2.510 1.451; H 1.210 -2.123 -1.857; H -1.688 -1.254 2.331; H 1.692 2.482 -0.718; H 2.747 1.363 -0.667; H -0.323 -1.942 2.494; H 0.520 2.458 1.847; H -0.856 2.348 -1.947; H 1.935 -0.836 -2.292", "forms_compared_with_outer_waters": {"about": "Each is from its own search, and as DFT left it. Their free energies are by ωB97M-V and the learned potential's vibrations, and are unsure by about 10 kJ/mol. ", "forms": [{"form": "[Bi(C₆H₅O₇)(H₂O)₄]", "spin": "singlet", "shape": "capped trigonal prismatic", "donors": {"alcohol O of C₆H₅O₇": 1, "carboxyl O (like atom 4) of C₆H₅O₇": 1, "carboxyl O (like atom 2) of C₆H₅O₇": 1, "H₂O": 4}, "the_ligands'_movable_protons_are_on": {"carboxyl O (like atom 4)": 1}, "free_energy_kJ_per_mol": 0}, {"form": "[Bi(C₆H₅O₇)(H₂O)₅]", "spin": "singlet", "shape": "dodecahedral", "donors": {"alcohol O of C₆H₅O₇": 1, "carboxyl O (like atom 4) of C₆H₅O₇": 1, "carboxyl O (like atom 2) of C₆H₅O₇": 1, "H₂O": 5}, "the_ligands'_movable_protons_are_on": {"carboxyl O (like atom 4)": 1}, "free_energy_kJ_per_mol": 2}, {"form": "[Bi(C₆H₅O₇)(H₂O)₂]", "spin": "singlet", "shape": "square pyramidal", "donors": {"alcohol O of C₆H₅O₇": 1, "carboxyl O (like atom 4) of C₆H₅O₇": 1, "carboxyl O (like atom 2) of C₆H₅O₇": 1, "H₂O": 2}, "the_ligands'_movable_protons_are_on": {"carboxyl O (like atom 4)": 1}, "free_energy_kJ_per_mol": 6}]}, "its_clusters_with_outer_waters": [{"hydrogen_bonds_given_to_the_outer_waters": 8, "hydrogen_bonds_taken_from_them": 9, "ωB97M-V_charge_on_them_e": 0.07, "B3LYP-D4_bonds_to_the_centre_Å": {"alcohol O of C₆H₅O₇": [2.268], "carboxyl O (like atom 2) of C₆H₅O₇": [2.3], "carboxyl O (like atom 4) of C₆H₅O₇": [2.374], "H₂O": [2.553, 2.569, 2.605, 2.656]}, "ωB97M-V_chemical_potential_less_that_with_no_outer_waters_kJ_per_mol": -20.4}], "the_first_cluster's_B3LYP-D4_atoms_Å": "Bi 0.000 0.000 0.000; O -0.282 0.089 -2.248; C -1.618 -0.155 -2.651; C -1.836 -1.667 -2.837; C -1.350 -2.517 -1.670; O -1.217 -1.971 -0.518; O -1.118 -3.730 -1.861; C -1.868 0.588 -3.987; C -1.528 2.062 -3.903; O -2.226 2.953 -4.374; O -0.398 2.347 -3.277; C -2.605 0.409 -1.585; O -2.117 0.771 -0.464; O -3.817 0.509 -1.858; H -1.314 -1.997 -3.747; H -2.907 -1.884 -2.985; H -1.204 0.143 -4.747; H -2.904 0.469 -4.320; O -0.183 2.344 0.995; O -1.063 -0.719 2.225; O 1.940 -1.793 -0.281; O 2.036 1.293 -0.986; H -1.068 2.549 1.392; H 1.564 -2.681 -0.066; H -2.016 -0.427 2.306; H 1.802 2.248 -1.017; H 2.711 1.177 -0.284; H -1.042 -1.710 2.289; H 0.503 2.299 1.717; H -0.088 1.481 -2.810; H 2.029 -1.779 -1.269; O 1.834 1.881 2.719; H 1.376 1.304 3.377; H 2.395 1.268 2.198; O 0.399 0.190 4.349; H -0.193 0.646 4.966; H -0.187 -0.141 3.623; O 0.803 3.828 -1.090; H 0.290 3.557 -1.872; H 0.331 3.418 -0.328; O -5.276 -0.217 0.408; H -5.481 -1.154 0.274; H -4.799 0.058 -0.409; O 0.648 -4.193 0.203; H 1.088 -5.054 0.145; H -0.008 -4.164 -0.541; O -2.730 2.862 1.804; H -3.248 3.025 0.969; H -2.920 3.613 2.386; O -0.835 -3.416 2.408; H -0.277 -3.746 1.664; H -0.359 -3.665 3.214; O -3.522 0.288 2.509; H -3.286 1.228 2.335; H -4.140 0.054 1.776; O 1.753 -1.545 -2.993; H 0.994 -0.925 -2.846; H 2.441 -1.010 -3.416; O 3.411 0.136 1.122; H 4.343 -0.051 1.306; H 3.038 -0.684 0.726; O -4.135 3.200 -0.504; H -3.582 3.750 -1.109; H -4.162 2.319 -0.924; O -2.559 4.779 -2.161; H -2.402 4.282 -2.989; H -1.680 4.860 -1.756"}], "run_times": ["a search by a learned potential (OrbMol-v2, with a cheap continuum), with single points by B3LYP-D4 in C-PCM water in PySCF, 2 runs (3 to 28 atoms): 18 to 416 s each on 8 vCPUs (AMD EPYC).", "relaxation of the likeliest forms by B3LYP-D4 in C-PCM water, in PySCF, 2 runs (18 to 28 atoms): 375 to 1,050 s each on 8 vCPUs (AMD EPYC).", "a search by a learned potential (OrbMol-v2, with a cheap continuum), with single points and forces by B3LYP-D4 in C-PCM water in PySCF (28 atoms): 463 s on 8 vCPUs (AMD EPYC).", "relaxation of the likeliest forms by B3LYP-D4 in C-PCM water, in PySCF (3 atoms): 17 s on 4 vCPUs (AMD EPYC).", "vibrations by B3LYP-D4 in C-PCM water, in PySCF (3 atoms): 5 s on 4 vCPUs (AMD EPYC).", "def2-TZVPD single points in PySCF, in four functionals in SMD water, and in ωB97M-V also in C-PCM and a vacuum, 9 runs (3 to 28 atoms): 11 to 861 s each on 4 vCPUs (AMD EPYC, Intel Xeon).", "vibrations by B3LYP-D4 in C-PCM water, in PySCF, 6 runs (18 to 28 atoms): 273 to 1,467 s each on 16 vCPUs (AMD EPYC, Intel Xeon).", "a search of outer waters by a learned potential (OrbMol-v2, with a cheap continuum), 10 runs (54 to 70 atoms): 1,003 to 1,771 s each on 32 vCPUs (AMD EPYC, Intel Xeon).", "relaxation with outer waters by B3LYP-D4 in C-PCM water, in PySCF, 7 runs (54 to 64 atoms): 632 to 1,197 s each on 16 vCPUs (AMD EPYC, Intel Xeon).", "def2-TZVPD single points in PySCF, in three functionals in SMD water, 8 runs (54 to 64 atoms): 712 to 1,510 s each on 32 vCPUs (AMD EPYC, Intel Xeon).", "vibrations with outer waters by B3LYP-D4 in C-PCM water, in PySCF, 17 runs (54 to 67 atoms): 1,868 to 3,828 s each on 32 vCPUs (AMD EPYC, Intel Xeon).", "a search by a learned potential (OrbMol-v2, with a cheap continuum), with single points by B3LYP-D4 in C-PCM water in PySCF (18 atoms): 146 s on 16 vCPUs (Intel Xeon).", "a search by a learned potential (OrbMol-v2, with a cheap continuum), with single points and forces by B3LYP-D4 in C-PCM water in PySCF (37 atoms): 1,407 s on 16 vCPUs (AMD EPYC).", "relaxation of the likeliest forms by B3LYP-D4 in C-PCM water, in PySCF (37 atoms): 1,288 s on 16 vCPUs (Intel Xeon).", "def2-TZVPD single points in PySCF, in four functionals in SMD water, and in ωB97M-V also in C-PCM and a vacuum, 3 runs (25 to 31 atoms): 774 to 1,275 s each on 8 vCPUs (AMD EPYC, Intel Xeon).", "def2-TZVPD single points in PySCF, in four functionals in SMD water, and in ωB97M-V also in C-PCM and a vacuum (37 atoms): 966 s on 16 vCPUs (AMD EPYC).", "vibrations by B3LYP-D4 in C-PCM water, in PySCF (31 atoms): 1,297 s on 32 vCPUs (AMD EPYC).", "a search for forms with more bound waters by a learned potential (OrbMol-v2, with a cheap continuum), with single points by B3LYP-D4 in C-PCM water in PySCF (34 atoms): 238 s on 8 vCPUs (AMD EPYC).", "relaxation with outer waters by B3LYP-D4 in C-PCM water, in PySCF, 3 runs (61 to 70 atoms): 1,027 to 1,172 s each on 32 vCPUs (AMD EPYC).", "def2-TZVPD single points in PySCF, in three functionals in SMD water, 2 runs (67 to 70 atoms): 1,257 to 1,267 s each on 60 vCPUs (Intel Xeon)."]}